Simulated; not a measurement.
{"formula": "BiMg2AlO6", "space_group": "R3", "property": "refractive index and optical absorption", "method": {"name": "r²SCAN by independent particles, moved to HSE06's gap, without excitons, local fields, phonons or spin–orbit coupling", "program": "dft", "known_error": "In our tests on 54 crystals with direct gaps over 1.2 eV, it missed the refractive index measured below the gap by 3% on average, while Abbe numbers were about a quarter too high, and absorption near the edge was often only half the measured."}, "notes": ["The onsets share the error of HSE06's gap. In our tests on 150 semiconductors to which it gave 1 to 4 eV, HSE06 missed the measured gap by 0.3 eV on average, and was up to about 1 eV too narrow in ionic ones.", "The remaining notes are on the crystal's structure and ground state.", "The gap in r²SCAN is typically 20 to 30% too narrow, by our tests."], "values": {"refractive_index_at_long_wavelengths": 2.02, "electronic_permittivity": 4.09, "refractive_index_at_589_nm": 2.11, "refractive_index_at_589_nm_by_polarisation": {"across c": 2.11, "along c": 2.1}, "birefringence_at_long_wavelengths": 0.012, "birefringence_at_589_nm": 0.003, "abbe_number": 14, "onset_of_direct_absorption_at_1_per_μm_eV": 3.18, "onset_above_band_gap_eV": 0.12, "onset_of_direct_absorption_at_10_per_μm_eV": 3.65, "direct_absorption_at_589_nm_per_μm": 0, "efficiency_of_an_ideal_solar_cell_0.5_μm_thick_by_direct_absorption_percent": 2.8}, "structure": {"cell": {"a": 5.16, "c": 13.778}, "sites": [["Bi", "3a", 0, 0, 0], ["Mg", "3a", 0, 0, 0.2084], ["Mg", "3a", 0, 0, 0.7125], ["Al", "3a", 0, 0, 0.5014], ["O", "9b", 0.0078, 0.641, 0.7715], ["O", "9b", 0.0443, 0.3807, 0.2651]], "relaxed_in": "r²SCAN", "starting_structure": "a calculated one from the Alexandria database"}, "ground_state": {"method": "r²SCAN", "program": "dft", "energy_above_hull_meV_per_atom": 50, "magnetic_order": "none"}, "notes_on_the_results": {"notes": ["Every transition is moved up by 0.94 eV, which makes the least direct gap 3.15 eV, as in HSE06. The band gap in HSE06 is 3.06 eV, and without phonons nothing is absorbed between the two.", "The transition across r²SCAN's least direct gap, at Γ, is allowed: its Kane energy 2|p|²/m is 1.03 eV, as a mean over polarisations (1.5 across c and 0.00 along c). That is summed over the 2 transitions within about 0.03 eV of the lowest. Another strong transition lies only 0.11 eV higher, and isn't counted.", "The polarisations' onsets lie close together: their spread, from where one reaches 1 per μm to where all do, is 0.08 eV.", "Up to 10 eV, the mean ε₂, smoothed by 0.1 eV, has peaks of 4.1 at 4.4 eV, 1.1 at 6.8 eV, 2.9 at 8.3 eV and 4.5 at 9.6 eV.", "Sunlight (AM1.5G) offers 1.5 mA/cm² above the band gap of 3.06 eV, of which a film 500 nm thick on a mirror, with no reflection at its front, absorbs 1.1 by direct transitions. With only the radiative loss of a perfect absorber with that gap, a film's efficiency would be 2.8%."]}, "run_times": {"this_property": ["HSE06 single point with band energies (10 atoms, 98 k-points, bands at 3 k-points): 21 s on 16 vCPUs (AMD EPYC).", "r²SCAN single point with independent-particle optics (10 atoms, 196 k-points, 63 bands, k·p interpolation between the k-points): 30 s on 4 vCPUs (AMD EPYC).", "r²SCAN single point with independent-particle optics (10 atoms, 196 k-points, 1 k-point for the optics, 14 empty bands): 11 s on 4 vCPUs (AMD EPYC).", "Together these used 8.3 vCPU-minutes."]}}